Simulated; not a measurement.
{"formula": "Sn3Bi4", "space_group": "P-43m", "property": "band gap", "method": {"name": "HSE06, without phonons or spin–orbit coupling, but for the values that name the coupling", "program": "dft", "known_error": "In our tests on 27 semiconductors to which it gave under 1 eV, HSE06 missed the measured gap by 0.2 eV on average."}, "notes": ["HSE06's band edges were sought on its k-mesh, at points where the ground state's bands lie at or near their edges, and where its own levels pointed to a narrower gap. So a place that symmetry doesn't fix is usually taken from those bands, and is only rough.", "The change that spin–orbit coupling makes to the gap is from HSE06 made self-consistent with it.", "In our tests on 16 gaps under 4 eV, HSE06 with the coupling was 0.2 eV narrower than measured on average, and it can be 1 eV narrower in an ionic crystal.", "Coordinates of k are in the reciprocal axes of the conventional cell."], "caution": "Some of these results are doubtful; see the notes after them.", "structure": {"cell": {"a": 6.38}, "sites": [["Sn", "3c", 0, 0.5, 0.5], ["Bi", "4e", 0.2114, 0.2114, 0.2114]], "relaxed_in": "r²SCAN+rVV10", "starting_structure": "a guess, made by putting other elements into another crystal's structure, and relaxing or resizing it with learned potentials"}, "values": {"band_gap_eV": 0.26, "gap_type": "indirect", "valence_top_at": "near k = (0.2, 0.2, 0)", "conduction_bottom_at": "Γ", "least_direct_gap_eV": 0.4, "least_direct_gap_at": "Γ", "band_gap_with_spin_orbit_eV": 0.0}, "ground_state": {"method": "r²SCAN+rVV10", "program": "dft", "energy_above_hull_meV_per_atom": 71, "band_gap_eV": 0.15, "band_gap_with_spin_orbit_eV": 0.0, "magnetic_order": "none"}, "notes_on_the_results": {"notes": ["At their nearest, the two edges' k-points lie 0.28 Å⁻¹ apart.", "With the coupling, any gap is under 0.05 eV.", "The remaining notes are on the crystal's structure and ground state.", "Spin–orbit coupling takes the ground state's density of states at the Fermi level from 0.00 to 0.10 per eV per atom."]}, "run_times": {"this_property": ["HSE06 single point with band energies, 2 runs (7 atoms, 54 k-points): 15 s (bands at 3 k-points) and 32 s (bands at 2 k-points) on 16 vCPUs.", "HSE06+SOC single point with band energies (7 atoms, 54 k-points, bands at 2 k-points): 2.2 min on 32 vCPUs (Intel Xeon).", "Together these used 83 vCPU-minutes."]}}